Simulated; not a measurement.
{"compound": "Zr(C8H13O3)2(OiPr)2", "formula": "C22H40O8Zr", "g_per_mol": 523.8, "ligands_with_charges_guessed_from_their_bond_lengths": {"C8H13O3": "CC([O-])=CC(=O)OC(C)(C)C, bound by 2 O", "OiPr": "CC(C)[O-], bound by 1 O"}, "crystal": "The start is a measured structure (at 213 K, Patil et al., 2003, doi:10.1039/b304419j; COD 7204673). Some of its sites were disordered, and only one of each was kept. As it's used here, it's in C2/c and is made of molecules, with 2 C22H40O8Zr in a primitive cell.", "method": "Plane-wave PAW DFT in VASP 6.6.1, at 520 eV, without spin–orbit coupling. rev-vdW-DF2 relaxed the crystal, with its cell and in its starting symmetry unless a mode at Γ proved clearly unstable, and the free molecule. r²SCAN-D4, r²SCAN+rVV10 and, in all but the dearest crystals, PBE0-D4 are single points on those structures. The compound is taken to stay this crystal and to evaporate whole: melting, other crystal forms, the loss of a ligand and decomposition weren't calculated, so a value doesn't show that it can be sublimed. Each molecule is in a cube that keeps it over 9 Å from its images, with a dipole correction. The crystal's k-mesh is 2×2×1 for its energies, in a primitive cell of 9.0×9.0×18.3 Å, and repeats over at least 10.5 Å for its relaxation. PBE0's exact exchange is cut off at 7 Å in both phases. No larger or smaller molecule was tried in the vapour. Its vibrations weren't calculated, so it has no vapour pressure, and the crystal's stability is untested.", "known_errors": ["In a check against measurements, rev-vdW-DF2 met our marks for enthalpies and temperatures, but missed our mark for changes between like compounds. They're mostly halides, carbonyls, cyclopentadienyls and β-diketonates, with no amide or alkoxide. Some vibrations, single points and gases' shapes were redone after its first scores.", "On 69 measured crystals the enthalpy's mean error was 13% in rev-vdW-DF2, 13% in r²SCAN-D4, 19% in r²SCAN+rVV10 and 11% in PBE0-D4, with biases of +8%, +3%, +17% and +3%. Part of that is the measurements', as two of one compound differ by 13% on average, in the 39 that have several. In rev-vdW-DF2 the change between 92 like pairs was off by 14 kJ/mol (81% of its mean size), with the right sign in 40 of the 53 changes of 10 kJ/mol or more.", "On 29, the kelvins at which a measured pressure is reached were off by 8%, 12%, 8% and 12%, in that order of methods, and the pressures by a mean 1.0, 1.6, 1.0 and 1.7 powers of ten. For the 16 metal-organics, hypothetical packings included, log10 of the calculated pressure over the measured one averaged +1.2, +1.9, +0.1 and +2.4, and 9 M(acac)3's entropies of sublimation were 12 to 20% too high, which r²SCAN+rVV10's high enthalpies offset.", "Hypothetical packings were off by 24% in 25 enthalpies and 15% in 6 temperatures, in rev-vdW-DF2. The worst temperature, ZrBr4's, was off by -44%.", "A second DFT program, our DFT code, repeated 44 early crystals' static energies on the same structures. It differed by a mean 1.5% in r²SCAN+rVV10, but was always lower in rev-vdW-DF2: by 4 to 7% for compounds with carbon, and by up to 18% for halides.", "In small crystals, 680 eV (six tested) or finer grids (five) moved the static energies by 0.6% at most. Another 3 Å on the least vacuum and the mesh's least repeat (eleven) moved them by up to 0.3%, or 2% in SbI3. A larger cell for the vibrations moved six crystals' entropies by up to 1.6%, and their lowest optical modes by up to 7%, but in 39 whose first cell had forces of over 0.04 eV/Å it moved the entropy by up to 6%, and in 17 of those a low mode by 10 to 58%. ", "For a random 30 early molecules of over 35 atoms, a longer search of the gas's shapes, from another seed, gained at most 0.6 kJ/mol (0.3% of the static energy). "], "spin": {"net_unpaired_electrons": "0", "about": "No other spin of the crystal's own molecule was calculated."}, "sublimation": [{"change": "Zr(C8H13O3)2(OiPr)2, crystal → Zr(C8H13O3)2(OiPr)2, gas", "static_energy_kJ_per_mol": {"rev-vdW-DF2": 140.8, "r²SCAN-D4": 123.9, "r²SCAN+rVV10": 143.3, "PBE0-D4": 122.1, "range": "21.2 kJ/mol, 16% of their mean size"}, "enthalpy_at_298_K_kJ_per_mol_guessed_as_2RT_less": {"rev-vdW-DF2": 135.8, "r²SCAN-D4": 118.9, "r²SCAN+rVV10": 138.4, "PBE0-D4": 117.1, "range": "21.3 kJ/mol, 17% of their mean size"}}], "parts_of_the_first_static_energy_kJ_per_mol": {"parting_the_rigid_molecules_in_rev-vdW-DF2": 150.3, "their_relaxing_in_the_gas_in_rev-vdW-DF2": -9.5, "the_D4_term_of_r²SCAN-D4": 88.0, "the_D4_term_of_PBE0-D4": 139.0}, "in_rev-vdW-DF2": {"mean_bonds_Å": {"measured": {"Zr–O": 2.079}, "relaxed_crystal": {"Zr–O": 2.104}, "gas": {"Zr–O": 2.104}}, "crystal": {"density_g_per_cm3": 1.293, "short_contacts_between_molecules_Å": {"H···H": 2.21, "C···H": 2.8, "O···H": 2.63}, "space_group": "C2/c", "hall_symbol": "-C 2yc", "cell_Å_and_degrees": [9.854, 15.172, 18.255, 90.0, 99.702, 90.0], "fractional_sites": "Zr 0.5000 0.7999 0.7500; O 0.4885 0.0337 0.6009; O 0.5296 0.9145 0.6770; O 0.2937 0.8277 0.7005; O 0.5542 0.7188 0.6772; C 0.4452 0.9640 0.6364; C 0.2995 0.9534 0.6231; C 0.2324 0.8883 0.6563; C 0.5777 0.3865 0.6444; C 0.5564 0.6584 0.5553; C 0.2702 0.2234 0.6311; C 0.6321 0.1400 0.5598; C 0.7216 0.9857 0.5847; C 0.6870 0.0862 0.6914; C 0.6368 0.6731 0.6334; C 0.6367 0.0600 0.6107; H 0.2391 0.0007 0.5864; H 0.5397 0.3189 0.6328; H 0.5319 0.4305 0.5991; H 0.5429 0.4077 0.6961; H 0.4625 0.6195 0.5568; H 0.6201 0.6236 0.5203; H 0.5259 0.7224 0.5291; H 0.3403 0.1833 0.6036; H 0.3219 0.2398 0.6877; H 0.7477 0.7854 0.5998; H 0.5960 0.1218 0.5014; H 0.7355 0.1692 0.5645; H 0.5626 0.1904 0.5762; H 0.7372 0.9314 0.6249; H 0.8229 0.0123 0.5781; H 0.6706 0.9606 0.5304; H 0.6196 0.1374 0.7088; H 0.7913 0.1145 0.6962; H 0.6905 0.0295 0.7290; H 0.1629 0.1082 0.6600"}, "gas": {"Zr(C8H13O3)2(OiPr)2": {"search": "The learned potential OrbMol-v2 relaxed 40 shaken starts, with any groups turned, and no other isomer tried. DFT relaxed the shape that it has in the crystal's start, and the potential's lowest. They ended within 0.3 kJ/mol.", "ligand_atoms_at_bonding_distance": "Zr has 6 O", "dipole_D": 3.53, "structure_Å": "Zr -1.287 -0.164 -0.122; O 2.522 -2.391 0.592; O 1.913 2.955 -0.173; O 0.565 -1.235 0.570; O 0.335 1.350 -0.485; O -0.565 -0.990 -1.936; O -1.140 0.773 1.774; O -2.365 -1.669 0.472; O -2.576 1.040 -0.939; C 1.451 -1.883 -0.055; C 0.902 2.183 0.277; C 1.449 -2.159 -1.451; C 0.574 2.417 1.642; C 0.454 -1.709 -2.304; C -0.418 1.713 2.308; C 0.504 -2.031 -3.773; C -0.721 2.003 3.752; C -1.849 -4.015 0.586; C -2.755 -2.744 2.585; C -2.649 3.442 -1.011; C -2.825 2.033 -3.113; C 4.061 -2.901 2.280; C 1.630 -2.717 2.882; C 2.962 -0.641 2.270; C 3.561 3.872 -1.560; C 1.406 3.103 -2.595; C 3.076 1.410 -1.699; C -2.761 -2.887 1.065; C -3.147 2.134 -1.623; C 2.763 -2.137 2.036; C 2.471 2.804 -1.542; H 2.276 -2.744 -1.848; H 1.141 3.179 2.171; H -0.416 -2.563 -4.060; H 1.377 -2.640 -4.038; H 0.524 -1.092 -4.349; H -1.781 2.283 3.852; H -0.091 2.804 4.160; H -0.575 1.085 4.345; H -1.853 -4.070 -0.513; H -2.181 -4.986 0.987; H -0.816 -3.832 0.920; H -3.116 -3.667 3.067; H -3.400 -1.909 2.894; H -1.732 -2.539 2.940; H -2.868 3.468 0.067; H -3.131 4.309 -1.489; H -1.558 3.530 -1.144; H -3.308 2.848 -3.674; H -3.174 1.071 -3.516; H -1.736 2.097 -3.268; H 3.924 -3.972 2.070; H 4.370 -2.786 3.329; H 4.862 -2.517 1.633; H 0.704 -2.140 2.768; H 1.930 -2.700 3.942; H 1.438 -3.763 2.599; H 3.740 -0.250 1.595; H 3.298 -0.479 3.306; H 2.036 -0.075 2.113; H 3.126 4.870 -1.403; H 4.077 3.862 -2.531; H 4.299 3.684 -0.767; H 0.648 2.313 -2.640; H 1.891 3.187 -3.580; H 0.912 4.063 -2.377; H 3.788 1.208 -0.883; H 3.627 1.361 -2.652; H 2.307 0.628 -1.702; H -3.798 -3.100 0.732; H -4.247 2.076 -1.493"}}}, "run_times": ["r²SCAN single point on a molecule, to choose its spin, in VASP (71 atoms): 50 s on 32 vCPUs (AMD EPYC).", "rev-vdW-DF2 relaxation of a crystal and its cell in VASP (142 atoms): 1,388 s on 16 vCPUs (Intel Xeon).", "single points on a crystal, up to r²SCAN+rVV10, in VASP (142 atoms): 704 s on 16 vCPUs (Intel Xeon).", "single points on a crystal, up to PBE0, in VASP (142 atoms): 6,141 s on 16 vCPUs (AMD EPYC).", "rev-vdW-DF2 single point on a molecule in its crystal's shape, in VASP (71 atoms): 173 s on 32 vCPUs (AMD EPYC).", "a search of a molecule's shapes, with the learned potential OrbMol-v2 (71 atoms): 395 s on 8 vCPUs (AMD EPYC).", "rev-vdW-DF2 relaxation of a molecule in VASP, 2 runs (71 atoms): 966 to 1,521 s each on 32 vCPUs (AMD EPYC).", "single points on a molecule, up to r²SCAN+rVV10, in VASP (71 atoms): 494 s on 32 vCPUs (AMD EPYC).", "single points on a molecule, up to PBE0, in VASP (71 atoms): 982 s on 32 vCPUs (AMD EPYC)."]}